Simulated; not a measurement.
{"formula": "Sc4SeS5", "space_group": "C2/m", "property": "refractive index and optical absorption", "method": {"name": "r²SCAN by independent particles, moved to HSE06's gap, without excitons, local fields, phonons or spin–orbit coupling", "program": "dft", "known_error": "In our tests on 54 crystals with direct gaps over 1.2 eV, it missed the refractive index measured below the gap by 3% on average, while Abbe numbers were about a quarter too high, and absorption near the edge was often only half the measured."}, "caution": "Some of these results are doubtful; see the notes after them.", "structure": {"cell": {"a": 16.132, "b": 3.732, "c": 7.65, "beta": 105.49}, "sites": [["Sc", "4i", 0.1809, 0, 0.1175], ["Sc", "4i", 0.495, 0, 0.7297], ["Se", "2a", 0, 0, 0], ["S", "2c", 0, 0, 0.5], ["S", "4i", 0.3386, 0, 0.1343], ["S", "4i", 0.3379, 0, 0.674]], "relaxed_in": "r²SCAN", "starting_structure": "a calculated one from the Alexandria database"}, "values": {"refractive_index_at_long_wavelengths": 2.66, "electronic_permittivity": 7.08, "refractive_index_at_589_nm": 2.91, "refractive_index_at_589_nm_by_polarisation": {"at 28° from c": 2.76, "along b": 2.95, "at 13° from a": 3.02}, "birefringence_at_long_wavelengths": 0.181, "birefringence_at_589_nm": 0.267, "abbe_number": null, "onset_of_direct_absorption_at_1_per_μm_eV": 2.58, "onset_above_band_gap_eV": 1.59, "onset_of_direct_absorption_at_10_per_μm_eV": 3.11, "direct_absorption_at_589_nm_per_μm": 0.37, "efficiency_of_an_ideal_solar_cell_0.5_μm_thick_by_direct_absorption_percent": 13.3}, "ground_state": {"method": "r²SCAN", "program": "dft", "energy_above_hull_meV_per_atom": 95, "magnetic_order": "none"}, "notes_on_the_results": {"notes": ["Every transition is moved up by 0.55 eV, which makes the least direct gap 0.99 eV, as in HSE06. That is also its band gap.", "The transition across r²SCAN's least direct gap, at Γ, is weak: its Kane energy 2|p|²/m is 0.04 eV, as a mean over polarisations. The first transition at that point whose mean Kane energy is 1 eV or more lies 1.75 eV higher.", "Direct absorption that is under 1 per μm, but can still matter in a thick piece, begins at the least direct gap of 0.99 eV.", "Some polarisation reaches 1 per μm at 1.19 eV, but from 1.49 to 2.52 eV none does, and only at 3.05 eV do they all. The first polarisation lies along c and the last perpendicular to the bc plane, 88° apart. In between, the strongest absorption falls back to 0.45 per μm, at 2.34 eV.", "Up to 8 eV, the mean ε₂, smoothed, has peaks of 0.28 at 1.3 eV and 12 at 3.9 eV.", "Light of 589 nm lies above the direct gap, so the index there is the real part of a complex one, which we haven't tested and which can change fast with the wavelength. The mean index rises by 0.3272 from 656 to 486 nm, for an Abbe number of 5.8, which doesn't count, since the crystal absorbs at or near those wavelengths.", "Sunlight (AM1.5G) offers 48.9 mA/cm² above the band gap of 0.99 eV, of which a film 500 nm thick on a mirror, with no reflection at its front, absorbs 21.3. With only the radiative loss of a perfect absorber with that gap, a film's efficiency would be 13.3%. That is as uncertain as the absorption near the edge.", "The shift exceeds the gap that it corrects, so the strength of the absorption near the edge is uncertain.", "A weaker band lies below the main absorption, and the onset at 1 per μm may be either's.", "The onsets share the error of HSE06's gap. In our tests on 27 semiconductors to which it gave under 1 eV, HSE06 missed the measured gap by 0.2 eV on average.", "The remaining notes are on the crystal's structure and ground state.", "In r²SCAN, a gap as narrow as this crystal's is often half the real one, or less."]}, "run_times": {"this_property": ["HSE06 single point with band energies (10 atoms, 80 k-points, bands at 3 k-points): 28 s on 16 vCPUs (AMD EPYC).", "r²SCAN single point with independent-particle optics, 2 runs (10 atoms, 160 k-points): 24 s (1 k-point for the optics, 33 empty bands) and 5.5 min (62 empty bands) on 4 vCPUs (AMD EPYC).", "Together these used 31 vCPU-minutes."]}}